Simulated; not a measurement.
{"formula": "ZrTiO4", "space_group": "P2_12_12", "property": "infrared spectrum", "method": {"name": "r²SCAN, from the harmonic vibrations at Γ and the Born charges", "program": "dft", "known_error": "In our tests of r²SCAN on 200 measured infrared and Raman lines of 41 crystals, half of the frequencies were within 1.6% and nine in ten within 7%, soft ones worst, but no intensity was compared with a measurement."}, "notes": ["By symmetry, the optical modes are 8A, seen in Raman spectra alone; and 7B1 + 9B2 + 9B3, seen in both Raman and infrared spectra.", "Only a few kinds of bond are examined in naming a mode's motion, so it may also stretch others.", "The lines are at their harmonic, transverse frequencies. Stability away from Γ wasn't calculated. Intensities are areas, averaged over directions and for a mole of the formula as it's written. A relative one has the largest as 100, and is null where symmetry forbids the line. Brackets give the direction of the field that is absorbed. Only the main shares of the kinetic energy are given.", "The remaining notes are on the crystal's structure and ground state.", "In a wide-gap oxide of Ti, V, Nb, Ta, Mo or W, the gap in r²SCAN is typically 0 to 15% below the measured edge of absorption, by our tests."], "caution": "Some of these results are doubtful; see the notes after them.", "structure": {"cell": {"a": 4.738, "b": 5.096, "c": 5.648}, "sites": [["Zr", "2a", 0, 0, 0.0769], ["Ti", "2b", 0, 0.5, 0.4305], ["O", "4c", 0.2169, 0.6607, 0.1493], ["O", "4c", 0.2381, 0.1772, 0.375]], "relaxed_in": "r²SCAN", "starting_structure": "a calculated one from the Materials Project"}, "values": {"infrared_active_lines": 25, "strongest_line_cm-1": 133, "its_intensity_km_per_mol": 1750, "total_intensity_km_per_mol": 11155, "highest_polar_longitudinal_frequency_cm-1": 806, "lines": [{"frequency_cm-1": 103, "symmetry": "B3 (∥ a)", "relative_intensity": 38, "raman_active": true, "kinetic_energy": "Ti 74%, Zr 22%", "motion": "stretches Ti–O"}, {"frequency_cm-1": 133, "symmetry": "B2 (∥ b)", "relative_intensity": 100, "raman_active": true, "kinetic_energy": "Ti 65%, O 30%", "motion": "stretches Ti–O"}, {"frequency_cm-1": 137, "symmetry": "A", "relative_intensity": null, "raman_active": true, "kinetic_energy": "Zr 75%"}, {"frequency_cm-1": 177, "symmetry": "B3 (∥ a)", "relative_intensity": 30, "raman_active": true, "kinetic_energy": "O 80%, Zr 19%"}, {"frequency_cm-1": 177, "symmetry": "B2 (∥ b)", "relative_intensity": 12, "raman_active": true, "kinetic_energy": "O 57%, Zr 30%"}, {"frequency_cm-1": 195, "symmetry": "B3 (∥ a)", "relative_intensity": 44, "raman_active": true, "kinetic_energy": "O 71%, Zr 24%"}, {"frequency_cm-1": 197, "symmetry": "B2 (∥ b)", "relative_intensity": 15, "raman_active": true, "kinetic_energy": "Zr 57%, O 34%"}, {"frequency_cm-1": 245, "symmetry": "B3 (∥ a)", "relative_intensity": 11, "raman_active": true, "kinetic_energy": "Zr 51%, O 25%, Ti 24%"}, {"frequency_cm-1": 266, "symmetry": "B1 (∥ c)", "relative_intensity": 69, "raman_active": true, "kinetic_energy": "O 60%, Zr 39%"}, {"frequency_cm-1": 277, "symmetry": "B2 (∥ b)", "relative_intensity": 44, "raman_active": true, "kinetic_energy": "O 54%, Zr 30%, Ti 17%"}, {"frequency_cm-1": 278, "symmetry": "A", "relative_intensity": null, "raman_active": true, "kinetic_energy": "O 54%, Ti 28%, Zr 18%"}, {"frequency_cm-1": 300, "symmetry": "A", "relative_intensity": null, "raman_active": true, "kinetic_energy": "O 59%, Ti 41%"}, {"frequency_cm-1": 320, "symmetry": "B2 (∥ b)", "relative_intensity": 1, "raman_active": true, "kinetic_energy": "O 89%"}, {"frequency_cm-1": 322, "symmetry": "B3 (∥ a)", "relative_intensity": 37, "raman_active": true, "kinetic_energy": "O 68%, Ti 21%", "motion": "stretches Ti–O"}, {"frequency_cm-1": 343, "symmetry": "B1 (∥ c)", "relative_intensity": 31, "raman_active": true, "kinetic_energy": "Ti 54%, O 39%"}, {"frequency_cm-1": 351, "symmetry": "A", "relative_intensity": null, "raman_active": true, "kinetic_energy": "O 86%"}, {"frequency_cm-1": 373, "symmetry": "B2 (∥ b)", "relative_intensity": 3, "raman_active": true, "kinetic_energy": "O 58%, Ti 32%", "motion": "stretches Ti–O"}, {"frequency_cm-1": 399, "symmetry": "B1 (∥ c)", "relative_intensity": 0, "raman_active": true, "kinetic_energy": "O 93%"}, {"frequency_cm-1": 399, "symmetry": "A", "relative_intensity": null, "raman_active": true, "kinetic_energy": "O 98%", "motion": "stretches Ti–O"}, {"frequency_cm-1": 406, "symmetry": "B3 (∥ a)", "relative_intensity": 0, "raman_active": true, "kinetic_energy": "O 97%"}, {"frequency_cm-1": 417, "symmetry": "B1 (∥ c)", "relative_intensity": 66, "raman_active": true, "kinetic_energy": "O 94%", "motion": "stretches Ti–O"}, {"frequency_cm-1": 451, "symmetry": "B3 (∥ a)", "relative_intensity": 82, "raman_active": true, "kinetic_energy": "O 51%, Ti 34%, Zr 15%", "motion": "stretches Ti–O"}, {"frequency_cm-1": 458, "symmetry": "B2 (∥ b)", "relative_intensity": 16, "raman_active": true, "kinetic_energy": "O 87%"}, {"frequency_cm-1": 478, "symmetry": "B3 (∥ a)", "relative_intensity": 1, "raman_active": true, "kinetic_energy": "O 88%"}, {"frequency_cm-1": 489, "symmetry": "A", "relative_intensity": null, "raman_active": true, "kinetic_energy": "O 98%", "motion": "stretches Ti–O"}, {"frequency_cm-1": 495, "symmetry": "B1 (∥ c)", "relative_intensity": 0, "raman_active": true, "kinetic_energy": "O 85%"}, {"frequency_cm-1": 510, "symmetry": "B2 (∥ b)", "relative_intensity": 25, "raman_active": true, "kinetic_energy": "O 65%, Ti 25%", "motion": "stretches Ti–O"}, {"frequency_cm-1": 559, "symmetry": "A", "relative_intensity": null, "raman_active": true, "kinetic_energy": "O 96%"}, {"frequency_cm-1": 580, "symmetry": "B2 (∥ b)", "relative_intensity": 6, "raman_active": true, "kinetic_energy": "O 96%"}, {"frequency_cm-1": 614, "symmetry": "B3 (∥ a)", "relative_intensity": 0, "raman_active": true, "kinetic_energy": "O 84%"}, {"frequency_cm-1": 642, "symmetry": "A", "relative_intensity": null, "raman_active": true, "kinetic_energy": "O 99%", "motion": "stretches Ti–O"}, {"frequency_cm-1": 687, "symmetry": "B1 (∥ c)", "relative_intensity": 5, "raman_active": true, "kinetic_energy": "O 100%"}, {"frequency_cm-1": 791, "symmetry": "B1 (∥ c)", "relative_intensity": 0, "raman_active": true, "kinetic_energy": "O 97%", "motion": "stretches Ti–O"}]}, "ground_state": {"method": "r²SCAN", "program": "dft", "energy_above_hull_meV_per_atom": 56, "magnetic_order": "none"}, "notes_on_the_results": {"notes": ["The second strongest line, at 451 cm⁻¹, is 82% as strong as the strongest, so a small error could make them change places.", "The Born charges, as means over directions and each element's atoms, are 5.75 for Zr, 6.04 for Ti and −2.95 for O. A line's dipole needn't follow from the mean Born charges, since their principal values run from −5.03 to −1.27 for O.", "The remaining notes are on the crystal's structure and ground state.", "Another structure of this formula, one from Alexandria in space group P2/c, lies 52 meV per atom below the crystal."]}, "run_times": {"this_property": ["r²SCAN DFPT Γ-point phonons, permittivity and Born charges with their ground state (12 atoms, 72 k-points, further k-points of its own for the field's response): 71 s on 4 vCPUs (Intel Xeon 6975P-C)."]}}